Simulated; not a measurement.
{"conductor": "TaP (TaAs type)", "space_group": "I4_1md (109)", "shape": "a free-standing (112) film whose faces are the two unlike sides of one cut, with the upper ending in Ta", "atoms_in_the_bare_cut's_repeat": "Ta16P16", "nominal_thickness_nm_at_r²SCAN's_lattice": 1.74, "series": ["The (112) films of TaP (TaAs type) whose faces are the two unlike sides of one cut, with the upper ending in Ta", "Conductors' bare films of about 1.8 nm in thickness"], "about": "The ballistic conductance counts the channels that are open along the current, with the atoms at rest. It's the most that this perfect periodic structure could pass, with ideal contacts, and isn't a resistivity: a real line conducts far less once it's longer than a mean free path, and roughness can scatter its surface's states most.", "method": "Plane-wave PAW DFT in VASP, in r²SCAN, PBEsol, RPBE and PBEsol+SOC, at 450 eV, with the datasets P and Ta_pv, about 15 Å of vacuum and no dipole correction. The structure is r²SCAN's, and in PBEsol and RPBE it's scaled evenly to that method's own bulk volume, without being relaxed again. PBEsol+SOC adds spin–orbit coupling to PBEsol's converged potential, without further self-consistency. The self-consistent run, which gives the work function, has a Gaussian smearing of 0.06 eV, and k-points that span 60 Å or more. In its fixed potential we took the bands and their slopes at 130 k-points in r²SCAN. Our own script then continued each level linearly across its cell of that mesh, found the chemical potential at 300 K, and averaged the number of open channels over the electrons' energies. The bulk's values are calculated likewise, along the same direction, with our tests' finer mesh and shorter step, which may still leave them a few per cent too high. The nominal thickness is that of a layer that holds the conductor's atoms at the bulk's mean volume for an atom. The excess energy is at 0 K, over as much of the bulk crystal as its atoms make. 1 fΩ m² is 10⁻¹⁵ Ω m², and one quantum is 77.5 µS.", "structure_found_by": "It's a flat cut through the crystal. It keeps r²SCAN's bulk lattice along its plane, in the shortest repeat. PBEsol relaxed all its atoms, both as cut and from a shaken start with no symmetry. The shaken one ended no lower, to within 9 meV, so r²SCAN then relaxed the other. Longer repeats and other packings weren't searched, so it needn't be the lowest form, and a real film might reconstruct or break up. r²SCAN's relaxation has 0.1 eV of smearing, and k-points that span 40 Å or more. With those it also tried a start with parallel moments and one with mixed signs. The cell is 0.047 eV lower with moments, so it was relaxed again with them, and the other methods start from those. Each method's final run also started from larger moments, whose state is taken, with no further relaxation, if it's over 3 meV lower. Another magnetic order may be lower still.", "tests": "Our sums gave free electrons' exact conductance within 1% in one, two and three dimensions, but they can miscount at a node or a small gap, usually upwards, unless the mesh there is very fine. Several metals' bulk conductances are within about 1% of those that a second code, our DFT code, gave by another method, and CoSi's and CuAl2's within 3%. A finer mesh moved most tested bulks' by at most about 1%. In seven films, of Cu, Ru, Mo, NiAl, MoP, CoSi and NbAs, a cutoff of 600 eV, 5 Å more vacuum, denser k-points or a finer mesh for the bands moved r²SCAN's conductance by at most 1.1%, its excess energy by 0.4% and its work function by 0.03 eV (0.7%). ", "lab_check": "The conductance hasn't been checked against measurements. The work functions missed our check, on 24 clean faces of ten elements, in films of 1.5 nm or more, against Derry, Kern and Worth's recommended values (as arXiv:1902.07811 quotes them). On average r²SCAN's were 0.28 eV (5.9%) off, PBEsol's 0.20 eV (4.2%) and RPBE's 0.41 eV (8.7%), mostly too low, where our mark was 5%. Their changes between faces were 38 to 43% off, against a mark of 35%, though about 89% had the right sign.", "doubts": ["Some of these results are doubtful; see the notes after them."], "results": {"r²SCAN": {"ballistic_conductance_along": {"[1-10]": {"in_quanta_of_2e2_over_h_per_nm_of_width": 3.01, "per_area_of_the_cross_section_per_fOhm_m2": 0.134, "the_bulk's_per_fOhm_m2": 0.0516, "over_the_bulk's": 2.6, "quanta_with_the_chemical_potential_shifted_by_eV": {"-0.2": 1.44, "-0.1": 1.98, "+0.1": 3.06, "+0.2": 3.36}, "percent_in_the_up_spin": 46, "conductivity_over_the_bulk's_if_all_states_had_one_lifetime": 0.773}, "[11-1]": {"in_quanta_of_2e2_over_h_per_nm_of_width": 3.63, "per_area_of_the_cross_section_per_fOhm_m2": 0.162, "the_bulk's_per_fOhm_m2": 0.0304, "over_the_bulk's": 5.31, "quanta_with_the_chemical_potential_shifted_by_eV": {"-0.2": 2.6, "-0.1": 2.7, "+0.1": 3.4, "+0.2": 3.48}, "percent_in_the_up_spin": 49, "conductivity_over_the_bulk's_if_all_states_had_one_lifetime": 2.63}}, "density_of_states_at_the_chemical_potential_per_eV_and_atom_of_the_conductor": 0.383, "the_bulk's_density_of_states": 0.0328, "mean_of_the_two_faces'_work_functions_eV": 4.14, "excess_energy_eV_per_atom": 0.266, "excess_energy_per_nominal_surface_J_m2": 2.35, "moments_in_the_atoms'_spheres_muB": {"least": -0.01, "most": 0.43, "sum": 0.86}}, "PBEsol": {"lengths_scaled_by": 0.994, "ballistic_conductance_along": {"[1-10]": {"in_quanta_of_2e2_over_h_per_nm_of_width": 3.8, "per_area_of_the_cross_section_per_fOhm_m2": 0.17, "the_bulk's_per_fOhm_m2": 0.0516, "over_the_bulk's": 3.3, "quanta_with_the_chemical_potential_shifted_by_eV": {"-0.2": 3.34, "-0.1": 4.13, "+0.1": 3.15, "+0.2": 3.78}, "conductivity_over_the_bulk's_if_all_states_had_one_lifetime": 1.32}, "[11-1]": {"in_quanta_of_2e2_over_h_per_nm_of_width": 3.05, "per_area_of_the_cross_section_per_fOhm_m2": 0.137, "the_bulk's_per_fOhm_m2": 0.031, "over_the_bulk's": 4.41, "quanta_with_the_chemical_potential_shifted_by_eV": {"-0.2": 3.45, "-0.1": 4.05, "+0.1": 3.51, "+0.2": 4.41}, "conductivity_over_the_bulk's_if_all_states_had_one_lifetime": 2.17}}, "density_of_states_at_the_chemical_potential_per_eV_and_atom_of_the_conductor": 0.361, "the_bulk's_density_of_states": 0.0335, "mean_of_the_two_faces'_work_functions_eV": 4.21, "excess_energy_eV_per_atom": 0.285, "excess_energy_per_nominal_surface_J_m2": 2.55, "moments_in_the_atoms'_spheres_muB": "none"}, "RPBE": {"lengths_scaled_by": 1.0073, "ballistic_conductance_along": {"[1-10]": {"in_quanta_of_2e2_over_h_per_nm_of_width": 3.33, "per_area_of_the_cross_section_per_fOhm_m2": 0.147, "the_bulk's_per_fOhm_m2": 0.0509, "over_the_bulk's": 2.89, "quanta_with_the_chemical_potential_shifted_by_eV": {"-0.2": 2.65, "-0.1": 3.68, "+0.1": 3.27, "+0.2": 3.4}, "percent_in_the_up_spin": 39, "conductivity_over_the_bulk's_if_all_states_had_one_lifetime": 1.06}, "[11-1]": {"in_quanta_of_2e2_over_h_per_nm_of_width": 3.17, "per_area_of_the_cross_section_per_fOhm_m2": 0.14, "the_bulk's_per_fOhm_m2": 0.0306, "over_the_bulk's": 4.59, "quanta_with_the_chemical_potential_shifted_by_eV": {"-0.2": 3.21, "-0.1": 3.83, "+0.1": 3.55, "+0.2": 4.2}, "percent_in_the_up_spin": 46, "conductivity_over_the_bulk's_if_all_states_had_one_lifetime": 2.27}}, "density_of_states_at_the_chemical_potential_per_eV_and_atom_of_the_conductor": 0.388, "the_bulk's_density_of_states": 0.036, "mean_of_the_two_faces'_work_functions_eV": 3.99, "excess_energy_eV_per_atom": 0.235, "excess_energy_per_nominal_surface_J_m2": 2.05, "moments_in_the_atoms'_spheres_muB": {"least": -0.01, "most": 0.13, "sum": 0.24}}, "PBEsol+SOC": {"lengths_scaled_by": 0.994, "ballistic_conductance_along": {"[1-10]": {"in_quanta_of_2e2_over_h_per_nm_of_width": 3.53, "per_area_of_the_cross_section_per_fOhm_m2": 0.158, "the_bulk's_per_fOhm_m2": 0.0356, "over_the_bulk's": 4.44, "quanta_with_the_chemical_potential_shifted_by_eV": {"-0.2": 3.2, "-0.1": 3.8, "+0.1": 3.0, "+0.2": 3.37}, "conductivity_over_the_bulk's_if_all_states_had_one_lifetime": 2.07}, "[11-1]": {"in_quanta_of_2e2_over_h_per_nm_of_width": 2.91, "per_area_of_the_cross_section_per_fOhm_m2": 0.13, "the_bulk's_per_fOhm_m2": 0.0227, "over_the_bulk's": 5.74, "quanta_with_the_chemical_potential_shifted_by_eV": {"-0.2": 3.14, "-0.1": 3.56, "+0.1": 3.06, "+0.2": 3.3}, "conductivity_over_the_bulk's_if_all_states_had_one_lifetime": 3.51}}, "density_of_states_at_the_chemical_potential_per_eV_and_atom_of_the_conductor": 0.387, "the_bulk's_density_of_states": 0.0335}}, "agreement_on_the_conductance_per_area": {"[1-10]": {"range_across_methods_as_percent_of_their_mean": 24, "it_is": "above the bulk's in every method"}, "[11-1]": {"range_across_methods_as_percent_of_their_mean": 22, "it_is": "above the bulk's in every method"}}, "inside_the_film": {"about": "In r²SCAN. The shares of the conductance along [1-10] weigh each state by its projections on the atoms' spheres, which favour d orbitals.", "layers": 16, "spacings_of_the_top_layers_in_the_bulk_and_here_A": [[0.362, -0.054], [1.812, 1.972], [0.362, 0.464]], "percent_of_the_conductance_by_layer_from_the_top": [["Ta2", 27.0], ["P2", 1.8], ["Ta2", 10.6], ["P2", 0.9], ["Ta2", 7.8], ["P2", 0.6], ["Ta2", 5.9], ["P2", 0.5], ["Ta2", 5.9], ["P2", 0.4], ["Ta2", 6.5], ["P2", 0.5], ["Ta2", 6.9], ["P2", 0.8], ["Ta2", 22.0], ["P2", 1.9]]}, "structure_in_r²SCAN": {"repeat_A": [[4.702, 0.0, 0.0], [0.0, 6.1641, 0.0]], "currents'_directions": {"[1-10]": [1.0, 0.0, 0.0], "[11-1]": [0.0, -1.0, 0.0]}, "atoms_A": [["P", 3.431, 2.307, 7.427], ["P", 0.095, 5.389, 7.427], ["Ta", 1.129, 3.188, 7.977], ["Ta", 2.398, 0.106, 7.977], ["P", 1.192, 1.408, 9.685], ["P", 2.334, 4.49, 9.685], ["Ta", 3.531, 2.295, 10.012], ["Ta", -0.004, 5.378, 10.012], ["P", 3.525, 0.516, 11.852], ["P", 0.002, 3.598, 11.852], ["Ta", 1.179, 1.399, 12.225], ["Ta", 2.348, 4.481, 12.225], ["P", 1.174, 5.791, 14.033], ["P", 2.353, 2.709, 14.033], ["Ta", 3.527, 0.503, 14.388], ["Ta", -0.001, 3.585, 14.388], ["P", 3.525, 4.891, 16.2], ["P", 0.002, 1.809, 16.2], ["Ta", 1.177, 5.77, 16.57], ["Ta", 2.349, 2.688, 16.57], ["P", 1.18, 3.992, 18.398], ["P", 2.347, 0.91, 18.398], ["Ta", 3.532, 4.874, 18.724], ["Ta", -0.005, 1.792, 18.724], ["P", 3.507, 3.095, 20.507], ["P", 0.019, 0.012, 20.507], ["Ta", 1.17, 3.973, 20.971], ["Ta", 2.356, 0.891, 20.971], ["P", 1.204, 2.202, 22.943], ["P", 2.323, 5.285, 22.943], ["Ta", 3.576, 3.094, 22.889], ["Ta", -0.05, 0.012, 22.889]], "their_moments_muB": [0.0, 0.0, 0.0, 0.0, 0.0, 0.0, 0.0, 0.0, 0.0, 0.0, 0.0, 0.0, 0.0, 0.0, 0.0, 0.0, 0.0, 0.0, 0.0, 0.0, 0.0, 0.0, 0.0, 0.0, -0.01, -0.01, 0.02, 0.02, -0.01, -0.01, 0.44, 0.44]}, "notes_on_the_results": {"doubts": ["It has moments in r²SCAN, unlike the bulk in these runs. r²SCAN tends to overestimate a metal's moments, so they may be too large or spurious.", "The methods differ by over half on the largest moment, which is part of their spread."]}, "run_times": ["r²SCAN relaxation of a bulk crystal, in VASP, 2 runs (4 atoms): 54 to 181 s each on 16 vCPUs (AMD EPYC, Intel Xeon).", "r²SCAN bands of a bulk crystal, in VASP (4 atoms): 4,726 s on 32 vCPUs (Intel Xeon).", "PBEsol relaxation of a bulk crystal, in VASP, 2 runs (4 atoms): 17 to 97 s each on 16 vCPUs (AMD EPYC).", "PBEsol bands of a bulk crystal, in VASP (4 atoms): 1,688 s on 32 vCPUs (Intel Xeon).", "RPBE relaxation of a bulk crystal, in VASP, 2 runs (4 atoms): 16 to 93 s each on 16 vCPUs (AMD EPYC, Intel Xeon).", "RPBE bands of a bulk crystal, in VASP (4 atoms): 1,651 s on 32 vCPUs (Intel Xeon).", "PBEsol bands with spin–orbit coupling of a bulk crystal, in VASP (4 atoms): 15,539 s on 32 vCPUs (Intel Xeon).", "PBEsol relaxation of a film, in VASP, 2 runs (32 atoms): 898 to 2,636 s each on 32 vCPUs (AMD EPYC).", "r²SCAN relaxation of a film, in VASP, 2 runs (32 atoms): 4,227 to 4,680 s each on 32 vCPUs (AMD EPYC).", "r²SCAN single point of a film, in VASP, 3 runs (32 atoms): 3,060 to 4,770 s each on 32 vCPUs (AMD EPYC).", "r²SCAN bands of a film, in VASP (32 atoms): 9,596 s on 32 vCPUs (AMD EPYC).", "r²SCAN single point of a bulk crystal, in VASP (4 atoms): 467 s on 16 vCPUs (Intel Xeon).", "PBEsol bands of a film, in VASP (32 atoms): 5,861 s on 32 vCPUs (AMD EPYC).", "PBEsol single point of a film, in VASP (32 atoms): 1,299 s on 32 vCPUs (AMD EPYC).", "PBEsol single point of a bulk crystal, in VASP (4 atoms): 241 s on 16 vCPUs (AMD EPYC).", "RPBE bands of a film, in VASP (32 atoms): 5,862 s on 32 vCPUs (AMD EPYC).", "RPBE single point of a film, in VASP (32 atoms): 1,146 s on 32 vCPUs (Intel Xeon).", "RPBE single point of a bulk crystal, in VASP (4 atoms): 464 s on 16 vCPUs (AMD EPYC).", "PBEsol bands with spin–orbit coupling of a film, in VASP (32 atoms): 9,977 s on 32 vCPUs (AMD EPYC)."]}